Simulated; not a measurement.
{"material": "amorphous SiO₂/largely crystalline HfO₂ with an oxide layer of 50% Sr and 50% V", "family": "dipole layers between amorphous silica and largely crystalline hafnia", "design": {"dopant": "V", "codopant": "Sr", "share": 50}, "added_cations_1e14_per_cm2": {"Sr": 3.63, "V": 3.63}, "method": "Learned potentials made this structure. NEP89 quenched the two films, and PET-MAD relaxed them, and then, with every mass set to 25 u, melted the middle of the stack at 5000 K, held it at 3200 K for 4.5 ps, cooled it to 1400 K in 9 ps and then to 100 K, and relaxed it. r²SCAN at 500 eV (PAW, Γ point, dipole correction) then relaxed it for up to 12 steps, towards 0.12 eV/Å. Atoms tagged 0 stayed where the potentials put them, and those tagged 2 moved as one body. The undoped stacks' and crystalline oxides' values were calculated beforehand in the DFT code, with the same PAW files. A threshold shift is the vacuum step of a blank, which is the same stack with a layer of HfO₂, less this stack's.", "check_against_measurements": "This method missed its check: for six elements, differences between mean shifts were 0.32 V off, where 0.25 was allowed and predicting no change gives 0.44. That supports a large change's direction, and not its size. The other quantities are unchecked. Measured with Sr alone, in other stacks: the most negative of five caps of unknown dose (Kirsch et al., Applied Physics Letters, 2008), whose shifts were 0.25 to 0.6 V in size (Sivasubramani et al., VLSI Symposium 2007). No measured shift was compared for V.", "limits": "There is no silicon channel, gate metal or fixed charge, and the layer was put at the interface by hand. The potentials have no explicit long-range electrostatics. PET-MAD's energies favour large dipoles more than r²SCAN's do, so it probably exaggerates differences between layers. The slab's free faces can set its gap. The melt's height is fixed by an assumed volume for each oxide, which the added thickness mostly repeats.", "note": "This is one small glass. Its step scatters from glass to glass by 0.6 to 1.2 V, depending on the layer, so only the mean of many is a prediction. A state's shares are as the DFT code divides it among the atoms, and another division would give other shares.", "zero_of_the_shifts": "The blank only adds HfO₂ to HfO₂, which should shift nothing, yet its vacuum step lies 0.26 ± 0.05 V from that of the stack with no layer, for an unknown cause. So the zero of these shifts is unsure by about that much, and those from the blank were mostly more negative than the measured ones.", "threshold_shift_of_all_cells_V": {"mean": -0.648, "standard_error": 0.08, "cells": 126, "mean_from_the_stack_with_no_layer": -0.387}, "r2SCAN": {"vacuum_step_hafnia_less_silica_eV": -0.537, "slab_gap_eV": 2.304, "highest_filled_state_shares": {"O": 0.95, "Si": 0.0, "Hf": 0.02, "V": 0.03, "Sr": 0.01}, "lowest_empty_state_shares": {"O": 0.25, "Si": 0.0, "Hf": 0.03, "V": 0.72, "Sr": 0.0}, "threshold_shift_V": -0.237, "largest_force_left_eV_per_angstrom": 0.19, "dopants": {"Sr": {"effective_coordination_number": 5.54, "oxygen_bond_angstrom": 2.54, "share_of_its_oxygens_on_Si": 0.57, "share_of_its_oxygens_on_Hf": 0.38}, "V": {"effective_coordination_number": 4.09, "oxygen_bond_angstrom": 1.758, "share_of_its_oxygens_on_Si": 0.06, "share_of_its_oxygens_on_Hf": 0.65}}, "Si_O_Si_bridges": 44, "oxygens_on_one_Si": 8, "O_O_bonds": 0}, "structure_from_the_learned_potentials": {"cell_angstrom": [10.5, 10.5, 29.0], "elements": "O O O O O O Si O O O O Si O Si O O O O O O Si Si O O O Si O O Si Si O O Si O O O Si Si O O O Si O Si O Si O O O O O Si Si Si O O Si Si O Si O Si O Si O O O Si O O O Si O O O Hf O O O Hf Hf Hf O O O Hf Hf O O O O O O O O O O O Hf O O Hf O Hf O Hf O O Hf Hf O O Hf O O Hf Hf Hf O O O O O Hf Hf Hf O O O O O O Hf O O O Hf Hf O O Hf Hf O O O O O V O O V Sr Sr O O O O Sr Sr O O O O V V O", "tags": "1000110101101101010001000110101111010011010010111001100011011011001000101211222212112122121222211111122121122121211221122221211112122112111222121111111111111111111111", "positions_angstrom": [[0.383, 4.695, 12.998], [0.661, 9.747, 8.008], [6.392, 0.08, 5.743], [7.056, 6.276, 7.633], [9.275, 1.393, 11.743], [6.538, 4.312, 9.351], [3.548, 4.322, 8.255], [1.498, 0.986, 12.536], [1.014, 5.761, 5.385], [2.17, 9.143, 10.606], [7.345, 6.479, 16.562], [2.032, 4.522, 5.684], [3.419, 7.076, 11.522], [6.948, 9.853, 9.676], [0.21, 8.219, 5.89], [8.793, 2.217, 9.319], [8.786, 9.761, 6.733], [3.687, 5.395, 9.455], [6.623, 9.384, 8.157], [3.448, 2.837, 8.902], [7.683, 5.137, 8.564], [6.452, 8.612, 12.138], [4.848, 4.446, 7.285], [6.923, 8.059, 5.807], [3.56, 4.6, 5.032], [10.251, 6.304, 9.409], [5.382, 5.206, 11.492], [0.083, 6.417, 7.796], [1.591, 10.071, 9.349], [8.781, 2.547, 7.757], [8.506, 9.532, 9.979], [2.731, 4.586, 11.767], [2.617, 8.38, 12.078], [3.596, 9.307, 12.989], [0.452, 0.403, 5.63], [0.701, 3.01, 11.019], [10.4, 6.648, 6.186], [6.131, 1.59, 6.31], [0.76, 5.418, 10.288], [9.764, 9.236, 12.402], [1.228, 3.154, 5.235], [1.126, 4.455, 11.576], [7.602, 1.926, 6.87], [0.953, 1.858, 6.196], [10.234, 7.718, 10.224], [5.069, 4.354, 5.679], [8.726, 5.769, 9.626], [5.89, 9.041, 10.633], [4.916, 2.699, 10.999], [2.431, 1.623, 6.805], [10.278, 2.245, 7.25], [0.458, 1.476, 11.45], [8.091, 1.916, 10.728], [3.51, 1.493, 7.998], [5.62, 2.829, 5.358], [5.017, 1.381, 7.464], [9.152, 8.548, 11.079], [5.983, 3.803, 10.811], [8.871, 6.285, 5.7], [3.805, 5.578, 11.083], [0.668, 0.671, 10.048], [7.275, 6.494, 6.041], [7.851, 7.774, 11.712], [10.492, 8.55, 13.751], [2.263, 4.556, 7.296], [8.531, 4.134, 7.625], [6.876, 0.888, 10.254], [10.399, 9.663, 6.562], [6.222, 5.468, 5.286], [3.064, 0.186, 8.807], [1.344, 7.952, 13.022], [7.186, 9.444, 6.622], [7.447, 1.337, 20.395], [3.977, 10.221, 23.956], [4.04, 1.244, 20.338], [9.368, 8.049, 19.747], [9.213, 2.574, 21.954], [7.473, 7.781, 23.91], [7.479, 10.224, 23.958], [5.724, 3.822, 23.538], [5.742, 2.492, 19.854], [7.476, 1.163, 22.433], [8.713, 1.128, 18.373], [8.649, 9.16, 17.956], [3.974, 2.528, 23.905], [8.546, 7.963, 16.266], [3.979, 6.408, 22.432], [9.226, 0.044, 22.144], [3.903, 6.653, 20.318], [3.974, 4.971, 23.964], [0.404, 6.694, 20.354], [2.219, 2.568, 21.953], [0.479, 4.968, 23.968], [9.221, 7.822, 21.953], [5.728, 0.045, 22.141], [7.514, 6.746, 20.097], [5.531, 6.293, 18.429], [4.155, 3.702, 19.642], [0.406, 5.259, 17.981], [7.727, 9.385, 20.21], [9.692, 4.396, 19.345], [5.729, 9.073, 23.53], [5.722, 2.571, 21.95], [2.033, 7.977, 19.853], [7.474, 4.973, 23.968], [9.125, 2.547, 19.813], [8.409, 3.988, 14.5], [0.469, 2.526, 23.909], [9.223, 3.823, 23.543], [5.667, 7.813, 19.727], [5.728, 5.292, 22.148], [0.513, 9.172, 19.627], [7.476, 6.411, 22.438], [6.087, 9.204, 18.311], [9.448, 6.768, 18.025], [2.23, 9.07, 23.531], [0.48, 6.405, 22.436], [5.357, 8.974, 14.685], [7.286, 2.017, 15.839], [2.235, 7.817, 21.946], [7.469, 2.53, 23.911], [3.983, 7.779, 23.904], [9.227, 5.296, 22.156], [2.38, 2.304, 19.64], [3.976, 1.159, 22.431], [3.613, 5.355, 18.66], [2.01, 6.634, 18.3], [3.733, 8.975, 19.203], [0.488, 1.75, 20.215], [0.484, 7.776, 23.902], [7.424, 3.229, 11.464], [2.228, 5.29, 22.146], [9.227, 9.074, 23.536], [4.238, 10.133, 15.964], [8.781, 4.068, 17.139], [0.477, 10.217, 23.961], [7.7, 5.294, 18.433], [4.336, 10.453, 17.941], [7.268, 3.797, 19.747], [2.224, 0.042, 22.142], [0.475, 1.158, 22.435], [2.225, 3.822, 23.538], [2.298, 3.353, 14.556], [5.729, 7.82, 21.946], [9.493, 7.455, 14.469], [7.214, 9.158, 15.449], [5.994, 4.814, 14.893], [7.556, 3.635, 15.902], [10.498, 2.342, 14.866], [0.11, 9.721, 14.841], [7.544, 10.4, 18.817], [8.601, 0.764, 14.263], [1.974, 0.829, 14.96], [5.791, 7.563, 13.144], [6.323, 4.27, 17.262], [3.915, 5.11, 16.701], [5.972, 1.117, 18.366], [3.967, 0.722, 11.486], [7.553, 5.705, 13.172], [4.998, 7.309, 15.695], [2.773, 1.211, 18.01], [1.884, 4.046, 18.705], [6.459, 9.986, 13.01], [0.749, 3.834, 14.634], [5.458, 5.7, 16.226], [0.633, 4.883, 16.054]]}, "structure_after_r2SCAN": {"cell_angstrom": [10.5, 10.5, 29.0], "elements": "O O O O O O Si O O O O Si O Si O O O O O O Si Si O O O Si O O Si Si O O Si O O O Si Si O O O Si O Si O Si O O O O O Si Si Si O O Si Si O Si O Si O Si O O O Si O O O Si O O O Hf O O O Hf Hf Hf O O O Hf Hf O O O O O O O O O O O Hf O O Hf O Hf O Hf O O Hf Hf O O Hf O O Hf Hf Hf O O O O O Hf Hf Hf O O O O O O Hf O O O Hf Hf O O Hf Hf O O O O O V O O V Sr Sr O O O O Sr Sr O O O O V V O", "tags": "1000110101101101010001000110101111010011010010111001100011011011001000101211222212112122121222211111122121122121211221122221211112122112111222121111111111111111111111", "positions_angstrom": [[0.241, 4.527, 12.851], [0.661, 9.747, 8.008], [6.392, 0.08, 5.743], [7.056, 6.276, 7.633], [9.28, 1.394, 11.724], [6.536, 4.309, 9.334], [3.548, 4.322, 8.255], [1.433, 0.879, 12.567], [1.014, 5.761, 5.385], [2.198, 9.076, 10.535], [7.4, 6.212, 16.004], [2.032, 4.522, 5.684], [3.424, 7.017, 11.464], [6.97, 9.854, 9.65], [0.21, 8.219, 5.89], [8.812, 2.219, 9.315], [8.786, 9.761, 6.733], [3.674, 5.382, 9.449], [6.623, 9.384, 8.157], [3.448, 2.837, 8.902], [7.683, 5.137, 8.564], [6.472, 8.532, 11.987], [4.848, 4.446, 7.285], [6.923, 8.059, 5.807], [3.56, 4.6, 5.032], [10.259, 6.263, 9.392], [5.363, 5.136, 11.473], [0.083, 6.417, 7.796], [1.609, 10.035, 9.326], [8.781, 2.547, 7.757], [8.546, 9.544, 9.887], [2.711, 4.546, 11.769], [2.639, 8.322, 11.979], [3.626, 9.236, 12.877], [0.452, 0.403, 5.63], [0.832, 2.882, 10.93], [10.4, 6.648, 6.186], [6.131, 1.59, 6.31], [0.75, 5.328, 10.234], [9.81, 9.246, 12.284], [1.228, 3.154, 5.235], [1.121, 4.353, 11.504], [7.602, 1.926, 6.87], [0.953, 1.858, 6.196], [10.283, 7.689, 10.17], [5.069, 4.354, 5.679], [8.728, 5.756, 9.629], [5.91, 8.968, 10.506], [4.942, 2.638, 10.924], [2.431, 1.623, 6.805], [10.278, 2.245, 7.25], [0.451, 1.399, 11.441], [8.098, 1.91, 10.712], [3.51, 1.493, 7.998], [5.62, 2.829, 5.358], [5.017, 1.381, 7.464], [9.184, 8.546, 10.97], [5.985, 3.767, 10.78], [8.871, 6.285, 5.7], [3.804, 5.517, 11.077], [0.644, 0.562, 10.067], [7.275, 6.494, 6.041], [7.899, 7.75, 11.577], [10.453, 8.384, 13.563], [2.263, 4.556, 7.296], [8.531, 4.134, 7.625], [6.903, 0.874, 10.242], [10.399, 9.663, 6.562], [6.222, 5.468, 5.286], [3.064, 0.186, 8.807], [1.372, 7.9, 12.925], [7.186, 9.444, 6.622], [7.419, 1.302, 19.693], [3.93, 10.192, 23.296], [4.01, 1.235, 19.63], [9.27, 8.082, 19.167], [9.166, 2.545, 21.294], [7.426, 7.752, 23.25], [7.432, 10.194, 23.298], [5.677, 3.793, 22.878], [5.723, 2.624, 19.196], [7.428, 1.134, 21.773], [8.663, 0.903, 17.667], [8.509, 9.023, 17.482], [3.927, 2.499, 23.245], [8.571, 7.831, 15.809], [3.932, 6.379, 21.772], [9.179, 0.015, 21.484], [3.889, 6.683, 19.709], [3.926, 4.942, 23.304], [0.412, 6.649, 19.656], [2.172, 2.539, 21.293], [0.432, 4.938, 23.308], [9.174, 7.793, 21.293], [5.681, 0.016, 21.481], [7.479, 6.695, 19.506], [5.508, 6.329, 17.833], [4.085, 3.741, 19.182], [0.47, 5.454, 17.701], [7.511, 9.309, 19.654], [9.604, 4.441, 18.743], [5.681, 9.044, 22.87], [5.675, 2.542, 21.29], [2.023, 8.047, 19.25], [7.427, 4.943, 23.308], [9.031, 2.525, 18.989], [8.309, 3.718, 14.352], [0.422, 2.496, 23.249], [9.176, 3.793, 22.883], [5.669, 7.867, 19.131], [5.68, 5.263, 21.488], [0.449, 9.167, 19.038], [7.429, 6.382, 21.778], [5.986, 9.26, 17.686], [9.37, 6.744, 17.501], [2.183, 9.041, 22.871], [0.433, 6.376, 21.776], [5.278, 8.918, 14.44], [6.734, 1.817, 15.233], [2.188, 7.788, 21.286], [7.421, 2.5, 23.251], [3.936, 7.749, 23.244], [9.18, 5.266, 21.496], [2.296, 2.347, 19.06], [3.929, 1.13, 21.771], [3.628, 5.371, 18.137], [2.115, 6.747, 17.69], [3.737, 9.043, 18.783], [0.393, 1.783, 19.51], [0.437, 7.747, 23.243], [7.431, 3.224, 11.432], [2.18, 5.261, 21.486], [9.18, 9.045, 22.876], [4.114, 10.105, 15.629], [8.379, 3.375, 16.969], [0.43, 10.188, 23.302], [7.692, 5.225, 17.941], [4.253, 10.568, 17.572], [7.267, 3.841, 19.396], [2.177, 0.013, 21.482], [0.428, 1.128, 21.775], [2.178, 3.792, 22.878], [2.086, 3.252, 14.519], [5.682, 7.791, 21.286], [9.442, 7.179, 13.997], [7.185, 9.009, 15.115], [5.913, 4.612, 14.522], [7.23, 3.34, 15.567], [10.325, 2.16, 14.777], [-0.13, 9.347, 14.862], [7.398, 10.414, 18.255], [8.48, 0.585, 14.131], [1.776, 0.705, 15.033], [5.806, 7.465, 12.945], [6.119, 4.145, 16.986], [3.83, 5.01, 16.181], [5.935, 1.19, 17.759], [3.869, 0.789, 11.59], [7.691, 5.61, 13.052], [4.93, 7.202, 15.349], [2.596, 1.245, 17.419], [1.874, 4.122, 18.221], [6.427, 9.93, 12.822], [0.522, 3.679, 14.512], [5.388, 5.594, 15.8], [0.288, 4.831, 15.82]]}, "run_times": ["melt and quench of 2 cells with the learned potential PET-MAD, 64 runs (166 atoms): 2,007 to 5,670 s each on 4 vCPUs (AMD EPYC, Intel Xeon).", "r²SCAN relaxation, 128 runs (166 atoms): 115 to 1,144 s each on 16 vCPUs (AMD EPYC, Intel Xeon).", "HSE06 single point, 4 runs (166 atoms): 723 to 1,045 s each on 16 vCPUs (AMD EPYC, Intel Xeon)."]}